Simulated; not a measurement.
{"formula": "SrAl2O4", "space_group": "P6_3", "property": "point defect", "of": {"defect": "interstitial H"}, "method": {"name": "DD-RSH-CAM supercell at one k-point, with the atoms held where r²SCAN left them after a search in PBEsol, and corrected for its size", "program": "VASP 6.6.1, with our DFT code for the band gap and the permittivities, and pydefect 0.10.1 for the correction", "known_error": "Hydrogen's levels were 0.13 eV from measured ones on average in eight semiconductors, though in wide gaps it came out deep where a shallow state is also seen."}, "notes": ["Charges from +1 to −1 were calculated, in a supercell of 126 atoms whose images lie 12.2 Å apart. There, at one mean-value k-point, away from Γ, VASP relaxed eleven defect structures with PBEsol, and then, with r²SCAN, the best at each charge that the defect held. A relaxation stops, often at its first step in the second functional, once it is predicted to gain under 4 meV more in the first or 8 meV in the second, and that gain is counted. One that runs out of steps may have up to 50 meV left. The size correction (after Kumagai and Oba) uses a static permittivity of 10.0 to 10.1 by axis.", "Only its likeliest places were calculated, so a lower one may have been missed. Only the nearest neighbours are listed, so longer bonds may be left out.", "In our tests on nine oxides of Zn, Cd or main-group metals, DD-RSH-CAM's gap was always wider than the measured one, by 0.7 eV on average. So this gap may be too wide, and levels may lie nearer one edge or both than is given.", "The remaining notes are on the crystal's structure and ground state.", "A real form can lie above another if it is made at high pressure or temperature. DFT can also misrank two forms, as r²SCAN puts rutile above anatase, and hcp Co above bcc.", "The gap in r²SCAN is typically 20 to 30% too narrow, by our tests."], "caution": "The crystal's structure or ground state is in some doubt; see the notes after the results.", "values": {"host_band_gap_eV": 8.18, "stable_charges": [1, -1], "transition_levels": [{"charges": "+1/-1", "above_valence_band_eV": 5.73, "below_conduction_band_eV": 2.46}]}, "structure": {"cell": {"a": 8.905, "c": 8.401}, "sites": [["Sr", "2a", 0, 0, 0], ["Sr", "2b", "1/3", "2/3", 0.0163], ["Sr", "2b", "1/3", "2/3", 0.478], ["Al", "6c", 0.016, 0.3391, 0.3122], ["Al", "6c", 0.0201, 0.3364, 0.7045], ["O", "6c", 0.0935, 0.5514, 0.2397], ["O", "6c", 0.0948, 0.3677, 0.5079], ["O", "6c", 0.1113, 0.231, 0.2202], ["O", "6c", 0.2081, 0.418, 0.8214]], "relaxed_in": "r²SCAN", "starting_structure": "a calculated one from the Materials Project"}, "ground_state": {"method": "r²SCAN", "program": "our DFT code", "energy_above_hull_meV_per_atom": 7, "magnetic_order": "none"}, "notes_on_the_results": {"notes": ["VASP then ran DD-RSH-CAM on three of the defect's structures and on the perfect cell, with the atoms held. Those are the states that were stable in r²SCAN or might become so, and the hybrid hasn't tested any other charge. The valence-band top is the perfect cell's highest level, moved by r²SCAN's step from its k-point to the true top, and the gap of 8.2 eV is DD-RSH-CAM's by our DFT code. DD-RSH-CAM's share of exact exchange falls from 100% at short range to 36% at long range, which is the inverse of the crystal's electronic permittivity, and is half way between at 0.4 Å.", "As the Fermi level rises through the gap, the defect's charge goes from +1 to −1. (+1/−1) lies 5.73 eV above the valence-band top and 2.46 eV below the conduction-band bottom. It takes more than one electron at once (negative U), and there the charge 0 lies 1.16 eV higher.", "Counting from the valence-band top, the study from r²SCAN's energies, in HSE06's gap of 5.8 eV, has (+1/−1) at 3.93 eV. That puts (+1/−1) 1.90 eV below HSE06's conduction-band bottom.", "At a charge of +1, it has 1 O at 1.00 Å. At a charge of −1, it has 1 Al at 1.87 Å.", "The remaining notes are on the crystal's structure and ground state.", "The crystal lies 7 meV per atom above another structure of this formula, a measured one (COD 2002284) in space group P2_1."]}, "run_times": {"this_property": ["Our DFT code, r²SCAN DFPT permittivity and Born charges with their ground state (42 atoms, 3×3×3 k-mesh, further k-points of its own for the field's response): 41 s on 16 vCPUs (AMD EPYC).", "Our DFT code, RPA@r²SCAN dielectric matrix at one q-point with its ground state (42 atoms, 1 k-point, 2,407 empty bands, 100 eV screening cutoff): 89 s on 16 vCPUs (AMD EPYC).", "Our DFT code, DD-RSH-CAM single point (42 atoms, 3×3×3 k-mesh): 4.0 min on 16 vCPUs (AMD EPYC).", "Our DFT code, r²SCAN single point (42 atoms, 3×3×3 k-mesh): 24 s on 4 vCPUs (AMD EPYC).", "Our DFT code, HSE06 single point (42 atoms, 3×3×3 k-mesh): 2.6 min on 16 vCPUs (AMD EPYC).", "Our DFT code, r²SCAN single point with band energies (42 atoms, 4×4×4 k-mesh, bands at 4 k-points): 15 s on 16 vCPUs (AMD EPYC).", "Our DFT code, r²SCAN DFPT Γ-point phonons, permittivity and Born charges with their ground state (42 atoms, 3×3×3 k-mesh, further k-points of its own for the field's response): 3.4 min on 16 vCPUs (AMD EPYC).", "pydefect, finite-size charge corrections, 13 runs: 2 to 3 s each on 4 vCPUs (AMD EPYC), summing to 32 s.", "Its runs, timed or not, include those on the perfect crystal, and the semilocal search for the defect's structures."]}}